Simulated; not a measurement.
{"material": "P6₃/mmc AuSn(0001) on R-3m PtCoO₂(0001)", "family": "joints between two conductors", "design": {"substrate": "PtCoO2", "film": "AuSn", "fit": 1}, "method": "One abrupt interface between two stoichiometric slabs in vacuum, at 0 K, with the film strained to the substrate. Indices are on the axes of each space group's standard setting. Each crystal was relaxed beforehand in r²SCAN+rVV10 in VASP. The learned potential PET-MAD ranked its faces and endings, and with D3 chose the arrangement, and but for magnetic metals and some other magnets set the film's thinning and inner displacements and each slab's far face, which DFT holds as they are. r²SCAN+rVV10 in our DFT code (PAW, 480 eV, dipole correction) relaxed up to 6 Å on each side of the interface, and the same atoms of each slab alone, for up to three pairs of endings. The values are those of the pair with the highest work of separation less the cost of its two cuts, which is the potential's less what the bare slabs gain in DFT.", "check_against_measurements": {"summary": "The works were compared with published values for 30 pairs. The 6 pairs of solid elements, whose values rest on estimated surface energies, were 0.27 J/m² off (root mean square), but the 24 of a metal on a carbide, nitride or boride, mostly measured as liquid drops and then raised by 28% (the median by which the solid metals' calculated surface energies exceed their liquids' measured surface tensions), were 1.3 J/m² too high on average, and their differences hardly beat predicting none (1.15 against 1.26 J/m²). The work functions of 41 faces, nearly all of elements, were 0.31 eV off, and 0.11 eV too low on average. Works between other compounds, and the distance, are unchecked. About a fifth of the library was added after this comparison: most of its magnets, ordered alloys and semimetals, every crystal of over 24 atoms, and those with Pr, Nd or a noble gas.", "properties": {"work of separation": {"bar": "missed, with an error in a change of 1.18 J/m², against a bar of 0.45 and 1.44 for predicting no change", "least_change_taken_as_resolved": "1.45 J/m²"}, "contact potential": {"bar": "missed, with an error in a change of 0.41 eV, against a bar of 0.30 and 0.82 for predicting no change", "least_change_taken_as_resolved": "0.45 eV"}}}, "warnings": ["Nothing tests how far the two crystals would react in time, or whether this interface could be grown. Other faces, endings or oxygen contents can give very different values."], "caution": "Some of these results are doubtful; see the notes after them.", "substrate": {"formula": "PtCoO2", "space_group": "R-3m", "lattice_lengths_A": [2.815, 2.815, 17.819], "face": "(0001)", "cells_in_the_ending": 1, "outer_planes_before_relaxing": "Pt, O at 2.0 Å, Co at 3.0 Å", "on_the_relaxed_bare_face": "each element's outermost atom lies at a depth of 0.0 Å for Pt, 2.1 Å for O and 3.0 Å for Co", "bare_work_function_eV": 5.28}, "film": {"formula": "AuSn", "space_group": "P6_3/mmc", "lattice_lengths_A": [4.334, 4.334, 5.586], "face": "(0001)", "cells_in_the_ending": 1, "outer_planes_before_relaxing": "Sn, Au at 1.4 Å, Sn at 2.8 Å", "on_the_relaxed_bare_face": "each element's outermost atom lies at a depth of 0.0 Å for Sn and 1.3 Å for Au", "note": "The lattice lengths are the unstrained crystal's, and the bare levels the strained film's.", "bare_work_function_eV": 4.37}, "fit": "3 cells of AuSn(0001) on 7 of PtCoO₂(0001), with [01-10] along [41-50], in 48.1 Å² and 86 atoms; the film is strained by −0.8% and −0.8% in the plane and +1.0% along its normal", "values": {"work_of_separation_J_per_m2": 3.8, "shortest_distance_across_A": 2.54, "contact_potential_eV": -0.91}, "standard_errors": {"work_of_separation_J_per_m2": 0.06, "contact_potential_eV": 0.06, "shortest_distance_across_A": 0.03}, "definitions": {"work_of_separation_J_per_m2": "The energy to part the interface into two relaxed slabs, with the film still strained.", "shortest_distance_across_A": "The shortest distance between an atom of the substrate and one of the film.", "contact_potential_eV": "The film's work function less the substrate's, on the bare faces that join.", "standard_errors": "Rough allowances for tied endings, a field in a slab, charge in r²SCAN's bands or a semimetal's gap on the k-mesh. They aren't statistical, and leave out the method's own error."}, "search": ["the learned potential PET-MAD, with D3's dispersion, relaxed 64 placings of 4 pairs of endings, and has a work of separation of 3.50 J/m² for this one", "PtCoO₂ ends, before relaxing and in one cell of its face, in Pt, O at 2.0 Å, Co at 3.0 Å", "AuSn ends, before relaxing and in one cell of its face, in Sn, Au at 1.4 Å, Sn at 2.8 Å"], "other_endings": ["in the same DFT with AuSn ending in Au, Sn at 1.4 Å, Au at 2.8 Å, which ranks 0.11 J/m² behind: contact potential −0.80 eV and work of separation 3.68 J/m², with a bare work function of 4.48 eV for AuSn and Sn–Pt nearest across (its joined cell's furthest atom, of Au, moved 2.25 Å; less sure, for a rearranged joined cell, a rearranged bare slab and a slab that may have changed form)", "in the same DFT with PtCoO₂ ending in O, Co at 1.0 Å, O at 1.9 Å, which ranks 1.23 J/m² behind: contact potential −3.53 eV and work of separation 2.58 J/m², with a bare work function of 7.89 eV for PtCoO₂ and Sn–O nearest across (its joined cell's furthest atom, of Sn, moved 0.36 Å)", "another pair of endings ties with the first, in this ranking or in the potential's alone, so its values could have come first"], "bonding": "shortest distance across 2.54 Å (Sn–Pt, the film's atom first); contacts within 1.17 times their covalent radii and 0.7 Å of both atoms' shortest: Sn–Pt 18.7 per nm² at 2.54–2.88 Å, Au–Pt 6.2 per nm² at 2.83–2.88 Å", "structure": {"cell_A": [[-1.408, 7.315, 0.0], [-5.631, -4.876, 0.0], [0.0, 0.0, 38.4]], "symbols": "O Co O Pt O Co O Pt O Co O Pt O Co O Pt O Co O Pt O Co O Pt O Co O Pt O Co O Pt O Co O Pt O Co O Pt O Co O Pt O Co O Pt O Co O Pt O Co O Pt Au Sn Au Sn Au Sn Au Sn Au Sn Au Sn Au Sn Au Sn Au Sn Au Sn Au Sn Au Sn Au Sn Au Sn Au Sn", "substrate_atoms": 56, "positions_from_the_learned_potential_A": [[-2.81, -1.63, 6.83], [-4.22, -0.81, 7.7], [-5.63, -0.0, 8.69], [-5.63, -0.0, 10.66], [-5.63, -0.0, 12.66], [-2.81, -1.62, 13.64], [-4.22, -0.81, 14.6], [-4.25, -0.78, 16.76], [-4.22, 0.81, 6.83], [-5.63, 1.62, 7.7], [-7.04, 2.44, 8.69], [-1.41, 7.31, 10.66], [-0.0, 0.0, 12.66], [-4.22, 0.81, 13.62], [-5.63, 1.61, 14.55], [-5.66, 1.64, 16.71], [-1.41, 0.81, 6.83], [-2.81, 1.62, 7.7], [-4.22, 2.44, 8.69], [-4.22, 2.44, 10.66], [-4.23, 2.44, 12.66], [-1.41, 0.82, 13.63], [-2.82, 1.65, 14.55], [-2.81, 1.63, 16.69], [-2.81, 3.25, 6.83], [-4.22, 4.06, 7.7], [-4.22, -2.44, 8.69], [-4.22, -2.44, 10.66], [-4.22, -2.44, 12.67], [-2.82, 3.26, 13.62], [-4.23, 4.06, 14.57], [-4.23, 4.07, 16.77], [-5.63, 3.25, 6.83], [-5.63, -3.25, 7.7], [-1.41, 2.44, 8.69], [-1.41, 2.44, 10.66], [-1.41, 2.44, 12.66], [-5.64, 3.25, 13.63], [-5.64, -3.26, 14.59], [-5.64, -3.19, 16.74], [-5.63, -1.63, 6.83], [-1.41, 4.06, 7.7], [-2.81, 4.87, 8.69], [-2.82, 4.88, 10.66], [-2.82, 4.89, 12.66], [-5.63, -1.63, 13.63], [-1.41, 4.07, 14.56], [-1.36, 4.06, 16.67], [-1.41, 5.69, 6.83], [-1.41, -0.81, 7.7], [-2.81, -0.0, 8.69], [-2.82, -0.0, 10.66], [-2.81, 0.0, 12.66], [-1.41, 5.69, 13.62], [-1.4, -0.81, 14.58], [-1.42, -0.81, 16.8], [-3.17, 2.39, 31.57], [-2.7, -0.04, 30.38], [-3.16, 2.4, 28.74], [-0.82, 1.59, 27.36], [-3.17, 2.4, 25.93], [-2.7, -0.04, 24.52], [-3.03, 2.35, 23.14], [-0.84, 1.95, 21.35], [-3.67, 2.48, 20.47], [-2.94, 0.26, 18.85], [-4.58, -1.67, 31.57], [-5.52, 3.21, 30.38], [-4.57, -1.66, 28.74], [-3.63, 4.84, 27.36], [-4.58, -1.67, 25.93], [-5.52, 3.21, 24.52], [-4.69, -1.62, 23.05], [-3.74, 4.86, 21.99], [-5.58, -1.56, 19.05], [-5.81, 3.04, 18.84], [-1.76, 6.46, 31.57], [-1.29, 4.02, 30.38], [-1.76, 6.47, 28.74], [-5.04, 0.77, 27.36], [-1.76, 6.46, 25.93], [-1.29, 4.02, 24.52], [-1.61, 6.4, 23.11], [-5.35, 0.35, 21.19], [-0.82, -0.65, 20.41], [-2.65, 4.49, 18.81]], "relaxed_positions_A": [[-2.81, -1.63, 6.83], [-4.22, -0.81, 7.7], [-5.63, -0.0, 8.69], [-5.63, -0.0, 10.66], [-5.63, -0.0, 12.66], [-2.82, -1.62, 13.65], [-4.23, -0.81, 14.61], [-4.23, -0.77, 16.76], [-4.22, 0.81, 6.83], [-5.63, 1.62, 7.7], [-7.04, 2.44, 8.69], [-1.41, 7.31, 10.66], [-0.0, 0.0, 12.67], [-4.22, 0.81, 13.63], [-5.63, 1.61, 14.57], [-5.65, 1.67, 16.72], [-1.41, 0.81, 6.83], [-2.81, 1.62, 7.7], [-4.22, 2.44, 8.69], [-4.22, 2.44, 10.66], [-4.23, 2.44, 12.66], [-1.41, 0.81, 13.64], [-2.82, 1.64, 14.58], [-2.8, 1.63, 16.72], [-2.81, 3.25, 6.83], [-4.22, 4.06, 7.7], [-4.22, -2.44, 8.69], [-4.22, -2.44, 10.66], [-4.22, -2.44, 12.67], [-2.82, 3.25, 13.63], [-4.23, 4.06, 14.59], [-4.22, 4.06, 16.77], [-5.63, 3.25, 6.83], [-5.63, -3.25, 7.7], [-1.41, 2.44, 8.69], [-1.41, 2.44, 10.66], [-1.41, 2.44, 12.66], [-5.63, 3.25, 13.64], [-5.64, -3.25, 14.6], [-5.62, -3.19, 16.75], [-5.63, -1.63, 6.83], [-1.41, 4.06, 7.7], [-2.81, 4.87, 8.69], [-2.82, 4.88, 10.66], [-2.82, 4.88, 12.67], [-5.63, -1.63, 13.63], [-1.4, 4.07, 14.58], [-1.36, 4.06, 16.68], [-1.41, 5.69, 6.83], [-1.41, -0.81, 7.7], [-2.81, -0.0, 8.69], [-2.82, -0.0, 10.66], [-2.81, -0.0, 12.67], [-1.41, 5.69, 13.63], [-1.4, -0.81, 14.61], [-1.42, -0.81, 16.81], [-3.13, 2.37, 31.57], [-2.66, -0.07, 30.37], [-3.12, 2.38, 28.74], [-0.77, 1.56, 27.36], [-3.12, 2.37, 25.92], [-2.65, -0.07, 24.51], [-3.02, 2.35, 23.14], [-0.84, 1.92, 21.39], [-3.72, 2.43, 20.49], [-3.0, 0.25, 18.86], [-4.53, -1.7, 31.57], [-5.47, 3.18, 30.37], [-4.52, -1.69, 28.74], [-3.59, 4.81, 27.36], [-4.53, -1.69, 25.92], [-5.47, 3.18, 24.51], [-4.64, -1.68, 23.07], [-3.75, 4.83, 21.94], [-5.62, -1.55, 19.1], [-5.84, 3.06, 18.85], [-1.72, 6.43, 31.57], [-1.25, 3.99, 30.37], [-1.71, 6.44, 28.74], [-4.99, 0.75, 27.36], [-1.71, 6.43, 25.92], [-1.25, 4.0, 24.51], [-1.63, 6.38, 23.09], [-5.37, 0.32, 21.26], [-0.87, -0.64, 20.39], [-2.66, 4.46, 18.83]], "largest_force_eV_per_A": 0.018}, "notes_on_the_results": {"warnings": ["The joined cell has rearranged, moving an atom of Au in AuSn by 1.6 Å, and another search could end elsewhere."]}, "run_times": ["structure search with the learned potential PET-MAD and D3 (86 atoms): 237 s on 16 vCPUs (AMD EPYC).", "r²SCAN+rVV10 relaxation of a slab in our DFT code, 7 runs (30 to 86 atoms): 39 to 425 s each on 16 vCPUs (AMD EPYC).", "r²SCAN+rVV10 single point of a slab in our DFT code, 7 runs (30 to 86 atoms): 38 to 301 s each on 16 vCPUs (AMD EPYC, Intel Xeon)."]}